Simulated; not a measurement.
{"formula": "Ba3WO6", "space_group": "C2/m", "property": "effective masses", "method": {"name": "r²SCAN without spin–orbit coupling or phonons, as the bare bands' conductivity masses, averaged over each edge's carriers at 300 K", "program": "The DFT code and BoltzTraP2 26.3.1", "known_error": "In our tests against HSE06 with spin–orbit coupling, r²SCAN's mean masses were 8% off for the electrons of 12 semiconductors and 13% off for the holes of nine, which were mostly too light."}, "notes": ["A carrier's mass is the harmonic mean over directions.", "The distance to the next band is the least at one k-point, among the states within 0.1 eV of the edge.", "Spin–orbit coupling on its heavy atoms can change the masses markedly.", "Coordinates of k are in the reciprocal axes of the conventional cell.", "The remaining notes are on the crystal's structure and ground state.", "In a wide-gap oxide of Ti, V, Nb, Ta, Mo or W, the gap in r²SCAN is typically 0 to 15% below the measured edge of absorption, by our tests."], "structure": {"cell": {"a": 10.536, "b": 6.11, "c": 6.317, "beta": 123.55}, "sites": [["Ba", "2a", 0, 0, 0], ["Ba", "4i", 0.2435, 0, 0.7283], ["W", "2d", 0, 0.5, 0.5], ["O", "4i", 0.2951, 0, 0.1988], ["O", "8j", 0.0583, 0.2774, 0.3519]], "relaxed_in": "r²SCAN", "starting_structure": "a calculated one from the Alexandria database"}, "values": {"electron_mass_mₑ": 0.81, "electron_masses_by_direction_mₑ": {"along b": 0.56, "at 18° from c": 0.74, "at 18° from the normal to the bc plane": 1.7}, "electron_density_of_states_mass_mₑ": 0.87, "effective_density_of_conduction_states_at_300_K_per_cm3": 2e+19, "conduction_bottom_at": "zone-boundary point k = (1, 0, 0)", "distance_to_the_next_conduction_band_eV": 0.84, "hole_mass_mₑ": 2.0, "hole_masses_by_direction_mₑ": {"at 3° from the normal to the bc plane": 1.6, "at 3° from c": 1.9, "along b": 3.1}, "hole_density_of_states_mass_mₑ": 2.0, "effective_density_of_valence_states_at_300_K_per_cm3": 7.2e+19, "valence_top_at": "zone-boundary point k = (0, 0, 0.5)", "distance_to_the_next_valence_band_eV": 0.18}, "ground_state": {"method": "r²SCAN", "program": "dft", "energy_above_hull_meV_per_atom": 30, "magnetic_order": "none"}, "notes_on_the_results": {"notes": ["The remaining notes are on the crystal's structure and ground state.", "The crystal lies 30 meV per atom above another structure of this formula, one built by analogy with a form of Sr₃WO₆, in space group P1."]}, "run_times": {"this_property": ["r²SCAN single point with band energies (10 atoms, 48 k-points, bands at 88 k-points): 11 s on 4 vCPUs (AMD EPYC).", "r²SCAN single point with band energies, 4 runs (10 atoms, 48 k-points): from 7 s (bands at 263 k-points) to 9 s (bands at 291 k-points) on 16 vCPUs (AMD EPYC), summing to 32 s.", "BoltzTraP2, band interpolation and Boltzmann transport (10 atoms, 4 bands, 602 irreducible k-points): 7 s on 4 vCPUs (Intel Xeon).", "Together these used 9.7 vCPU-minutes."]}}